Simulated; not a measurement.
{"material": "amorphous Zr₉₅La₅ oxide", "family": "amorphous high-κ oxides", "design": {"base": "Zr", "second": "La", "second_percent": 5, "third": null, "third_percent": 0, "fourth": null, "fourth_percent": 0, "nitrogen": 0}, "nominal_atomic_percent": {"La": 1.68, "O": 66.39, "Zr": 31.93}, "method": "One cell of this glass, which learned potentials quenched from the melt and DFT then relaxed. One cell's values scatter about the glass's. Springs kept the hot anions from pairing. So fast a quench leaves more disorder than a real glass has, and the composition may really crystallise or unmix. VASP then calculated the cells in r²SCAN+rVV10 at one k-point, without spin. A cell counts as relaxed if no force is over 0.15 eV/Å. A learned potential proposes how the ions follow a strain or a field, and directions in which it slides are pinned. That can leave one cell's modulus a fifth too high. The moduli are Voigt's averages, an upper bound. Neighbours are counted within 1.32 times the cation's usual distance to its three nearest anions, and their means are over the cations. The mean bond length averages each kind of bond's median. The formation energy is from the elements' crystals and molecules, whose runs had their own cutoff and k-meshes, with no correction. The electrons' responses are plain r²SCAN's. The spectrum is of independent electrons on a finer mesh, with the empty bands raised by HSE06's shift. Tauc's line is fitted where α is 30,000 to 200,000 per cm, and no gap is given where it ends well below the cells' lowest transitions. The index is at 633 nm, from ε∞ in a finite field, with that spectrum's dispersion.", "check_against_measurements": {"summary": "Against measurements on dense films and bulk glasses of oxides and oxynitrides, this method's mean error, and its root-mean-square error in a change, were: density 1% low and 5% (45 cases); Young's modulus 18% low and 21% (29 cases); index 1% high and 3% (34 cases); dielectric constant κ 3% low and 37% (76 cases); Tauc gap 13% low and 23% (31 cases, and 1 with no value). Over amorphous materials of all sorts, they were 1% high and 2% for 50 bond lengths, and 1% high and 13% for 53 coordination numbers. No formation energy or thermal conductivity was compared.", "properties": {"density": {"bar": "met", "least_change_taken_as_resolved": "12%"}, "Young's modulus": {"bar": "missed, with an error in a change of 21% (23% among films), against a bar of 11% and 64% for predicting no change", "least_change_taken_as_resolved": "26%"}, "refractive index": {"bar": "missed, with an error in a change of 4.1% among films, against a bar of 3.5% and 19% for predicting no change", "least_change_taken_as_resolved": "7%"}, "dielectric constant κ": {"bar": "missed, with an error in a change of 37% (45% among films), against a bar of 15% and 90% for predicting no change", "least_change_taken_as_resolved": "57%"}, "Tauc gap": {"bar": "missed, with an error in a change of 23%, against a bar of 9% and 39% for predicting no change", "least_change_taken_as_resolved": "26%"}, "mean bond length": {"bar": "missed, with an error in a change of 2.7% among films, against a bar of 2% and 22% for predicting no change", "least_change_taken_as_resolved": "4%"}, "mean coordination number": {"bar": "missed, with an error in a change of 13% (15% among films), against a bar of 10% and 69% for predicting no change", "least_change_taken_as_resolved": "17%"}}}, "known_limit": "In the comparison with measurements, five of nine films with much La or Zr had a calculated κ of 1.6 to 1.8 times the measured one, though two of LaLuO₃ had a third too little. So a rise in κ that comes from adding either may not be real.", "atoms_in_the_cell": {"La": 2, "O": 67, "Zr": 32}, "density_g_per_cm3": 5.57, "youngs_modulus_gpa": 140.274, "mean_coordination": 6.588, "mean_bond_length_angstrom": 2.157, "formation_energy_ev_per_atom": -3.681, "bulk_modulus_gpa": 132.478, "shear_modulus_gpa": 52.993, "failures": [], "structure_from_the_learned_potential": {"cubic_cell_side_angstrom": 10.843, "positions_angstrom": {"La": [[7.617, 3.005, 7.586], [2.707, 6.69, 0.78]], "O": [[2.96, 10.48, 1.972], [6.461, 2.656, 0.492], [9.514, 2.856, 9.057], [6.978, 4.136, 5.643], [7.464, 9.719, 5.787], [9.774, 0.095, 4.307], [10.227, 3.225, 3.393], [6.062, 10.821, 0.708], [0.814, 1.29, 10.716], [9.057, 0.974, 1.453], [3.09, 0.54, 6.99], [8.85, 4.856, 0.723], [3.571, 6.727, 9.298], [2.274, 7.761, 2.915], [4.445, 6.661, 5.201], [2.986, 8.569, 7.514], [8.421, 5.331, 8.226], [3.447, 1.568, 0.454], [6.131, 1.485, 5.734], [2.97, 4.951, 7.372], [4.132, 3.276, 5.793], [0.613, 9.603, 0.714], [3.402, 4.492, 10.459], [1.471, 2.687, 8.685], [7.533, 7.61, 2.628], [8.06, 7.989, 7.716], [0.516, 0.864, 6.786], [2.007, 3.223, 1.958], [9.409, 10.344, 9.131], [0.209, 5.569, 8.176], [7.093, 7.096, 4.944], [5.069, 2.032, 2.805], [9.857, 7.861, 5.326], [4.342, 4.727, 3.728], [6.357, 8.677, 9.845], [5.011, 8.264, 2.471], [7.397, 10.34, 3.133], [4.836, 9.197, 5.013], [6.93, 4.782, 3.023], [9.208, 2.536, 5.574], [6.678, 0.924, 8.789], [5.056, 5.733, 1.453], [7.531, 2.315, 3.647], [3.449, 8.766, 0.017], [9.65, 5.83, 3.243], [1.538, 5.343, 3.619], [1.25, 7.442, 9.852], [1.204, 10.263, 9.014], [7.169, 6.765, 0.431], [4.42, 2.777, 8.617], [3.554, 0.466, 4.348], [4.014, 10.72, 9.437], [1.671, 9.226, 4.935], [0.218, 8.271, 7.655], [8.743, 8.937, 0.68], [0.35, 6.548, 1.52], [8.547, 0.791, 7.075], [1.53, 6.582, 5.833], [5.57, 9.582, 7.472], [6.335, 4.835, 9.645], [9.611, 5.179, 5.794], [0.593, 4.36, 0.111], [9.436, 6.953, 9.983], [1.617, 3.155, 5.494], [10.055, 8.612, 2.919], [0.99, 0.989, 3.129], [5.607, 6.733, 7.948]], "Zr": [[2.723, 2.535, 7.134], [4.75, 0.088, 5.989], [9.671, 6.673, 7.01], [1.455, 9.792, 6.847], [5.259, 1.375, 10.06], [0.614, 7.253, 4.013], [9.173, 6.965, 1.41], [0.164, 1.87, 4.823], [4.409, 8.684, 9.088], [10.709, 1.159, 8.838], [8.359, 8.638, 4.21], [10.399, 10.61, 2.21], [6.662, 4.7, 0.894], [3.379, 9.27, 3.552], [9.916, 4.778, 9.675], [2.393, 10.546, 10.783], [5.805, 7.822, 6.232], [7.294, 6.767, 9.245], [8.657, 4.289, 4.342], [8.041, 0.811, 5.045], [0.324, 4.543, 2.21], [7.665, 10.121, 7.98], [2.058, 3.005, 10.684], [10.571, 8.756, 9.893], [5.582, 6.435, 3.341], [7.144, 1.244, 1.929], [4.45, 4.921, 8.842], [2.906, 5.071, 5.178], [3.099, 1.554, 2.617], [6.706, 8.88, 1.118], [1.878, 6.785, 7.999], [5.628, 3.256, 4.385]]}}, "structure_relaxed_by_dft": {"cubic_cell_side_angstrom": 10.837, "positions_angstrom": {"La": [[7.613, 3.013, 7.589], [2.704, 6.671, 0.775]], "O": [[2.965, 10.474, 1.973], [6.45, 2.66, 0.494], [9.509, 2.855, 9.059], [6.965, 4.146, 5.64], [7.464, 9.729, 5.792], [9.741, 0.075, 4.285], [10.22, 3.213, 3.394], [6.061, 10.821, 0.695], [0.804, 1.287, 10.703], [9.046, 0.995, 1.446], [3.08, 0.546, 6.996], [8.841, 4.851, 0.724], [3.568, 6.715, 9.295], [2.307, 7.728, 2.924], [4.449, 6.658, 5.193], [2.993, 8.563, 7.515], [8.423, 5.327, 8.233], [3.442, 1.567, 0.45], [6.131, 1.494, 5.726], [2.958, 4.929, 7.371], [4.126, 3.273, 5.781], [0.625, 9.596, 0.706], [3.409, 4.47, 10.454], [1.462, 2.688, 8.683], [7.539, 7.611, 2.634], [8.052, 7.977, 7.698], [0.508, 0.857, 6.768], [1.985, 3.203, 1.958], [9.403, 10.327, 9.124], [0.209, 5.57, 8.18], [7.091, 7.107, 4.935], [5.067, 2.019, 2.809], [9.855, 7.854, 5.321], [4.33, 4.721, 3.712], [6.379, 8.694, 9.83], [5.029, 8.279, 2.471], [7.375, 10.323, 3.107], [4.828, 9.203, 5.021], [6.924, 4.779, 3.024], [9.204, 2.528, 5.579], [6.668, 0.931, 8.778], [5.056, 5.737, 1.454], [7.535, 2.32, 3.647], [3.45, 8.758, 0.014], [9.638, 5.818, 3.24], [1.527, 5.326, 3.619], [1.246, 7.429, 9.84], [1.198, 10.26, 8.998], [7.16, 6.781, 0.441], [4.429, 2.777, 8.591], [3.54, 0.469, 4.355], [4.017, 10.711, 9.429], [1.665, 9.218, 4.924], [0.221, 8.263, 7.644], [8.771, 8.952, 0.687], [0.36, 6.557, 1.545], [8.561, 0.802, 7.094], [1.535, 6.576, 5.833], [5.565, 9.58, 7.465], [6.336, 4.845, 9.642], [9.603, 5.171, 5.792], [0.615, 4.397, 0.114], [9.424, 6.946, 9.992], [1.617, 3.143, 5.474], [10.057, 8.596, 2.915], [0.978, 0.963, 3.117], [5.594, 6.744, 7.958]], "Zr": [[2.714, 2.546, 7.134], [4.738, 0.103, 5.994], [9.67, 6.67, 7.0], [1.46, 9.785, 6.845], [5.253, 1.379, 10.056], [0.624, 7.248, 4.0], [9.169, 6.975, 1.428], [0.167, 1.855, 4.808], [4.418, 8.673, 9.081], [10.688, 1.154, 8.815], [8.366, 8.651, 4.215], [10.372, 10.592, 2.183], [6.663, 4.696, 0.896], [3.374, 9.265, 3.554], [9.915, 4.775, 9.676], [2.398, 10.537, 10.772], [5.799, 7.821, 6.228], [7.295, 6.77, 9.243], [8.651, 4.282, 4.337], [8.041, 0.822, 5.067], [0.316, 4.538, 2.212], [7.655, 10.116, 7.989], [2.044, 2.998, 10.685], [10.564, 8.746, 9.893], [5.583, 6.438, 3.343], [7.134, 1.243, 1.935], [4.452, 4.915, 8.835], [2.901, 5.052, 5.162], [3.094, 1.552, 2.623], [6.701, 8.884, 1.133], [1.882, 6.771, 7.989], [5.626, 3.255, 4.383]]}}, "run_times": ["melt and quench on the learned potential PET-MAD-S 1.6 (with VASP's single points, to correct its pressure), 6 runs (99 to 101 atoms): 3,101 to 14,893 s each on 4 vCPUs (AMD EPYC, Intel Xeon).", "r²SCAN+rVV10 relaxation in VASP, 6 runs (99 to 101 atoms): 346 to 1,426 s each on 16 vCPUs (AMD EPYC).", "r²SCAN response to a field in VASP, 4 runs (101 atoms): 1,678 to 3,259 s each on 16 vCPUs (AMD EPYC, Intel Xeon).", "r²SCAN+rVV10 force constants in VASP, 4 runs (101 atoms): 315 to 711 s each on 16 vCPUs (AMD EPYC, Intel Xeon).", "r²SCAN+rVV10 elastic constants in VASP, 6 runs (99 to 101 atoms): 519 to 1,514 s each on 16 vCPUs (AMD EPYC).", "HSE06 levels in VASP, 4 runs (101 atoms): 254 to 460 s each on 16 vCPUs (AMD EPYC, Intel Xeon).", "r²SCAN optical spectrum in VASP, 4 runs (101 atoms): 938 to 1,289 s each on 16 vCPUs (AMD EPYC, Intel Xeon)."]}